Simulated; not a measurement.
{"formula": "Rb2NaUBr6", "space_group": "P2_1/c", "property": "effective masses", "method": {"name": "r²SCAN+U without spin–orbit coupling or phonons, as the bare bands' conductivity masses, averaged over each edge's carriers at 300 K", "program": "The DFT code and BoltzTraP2 26.3.1"}, "notes": ["A carrier's mass is the harmonic mean over directions.", "The distance to the next band is the least at one k-point, among the states within 0.1 eV of the edge.", "A density-of-states mass is that of one band with both spins which would hold as many carriers.", "The moments are held in their order, which a real crystal may have lost at 300 K. Another order, even of nearly the same energy, can halve or double a heavy mass.", "Values are capped at 50 mₑ. A heavier mass is only rough, and the interpolation's noise can make it far too light.", "These masses can depend strongly on the U, and with the same U two codes differed by a quarter in one of our tests. Real carriers in such a crystal may hop as small polarons, which are left out.", "In reality an actinide's 5f bands are much changed by spin–orbit coupling and by correlation, which are left out, so the figures for any edge that is made of them are only a rough guide.", "Coordinates of k are in the reciprocal axes of the conventional cell.", "The remaining notes are on the crystal's structure and ground state.", "The ground state's moments on uranium are the spins alone, without the orbital moments that spin–orbit coupling brings. The real moments on uranium, and their order, may be quite different, or they may vanish.", "In our tests on UO₂, CeO₂ and CeF₃, the gap in r²SCAN+U was about 1 to 3 eV too narrow (against the measured gaps in Chen and Kaltsoyannis, J. Phys. Chem. C 126, 11426, 2022; Lukens et al., Chemical Science, 2023; and Itoh et al., Journal of Luminescence, 2009).", "With spin–orbit coupling a gap in r²SCAN+U is usually too narrow, so it needn't be nearer the real one than the gap without.", "r²SCAN+U can choose the wrong magnetic order, or give one to a crystal that really has none."], "caution": "Some of these results are doubtful; see the notes after them.", "structure": {"cell": {"a": 7.832, "b": 8.245, "c": 13.675, "beta": 124.31}, "sites": [["Rb", "4e", 0.2249, 0.0723, 0.7487], ["Na", "2a", 0, 0, 0], ["U", "2d", 0.5, 0, 0.5], ["Br", "4e", 0.1506, 0.1963, 0.4533], ["Br", "4e", 0.261, 0.7031, 0.4536], ["Br", "4e", 0.3425, 0.0209, 0.25]], "relaxed_in": "r²SCAN+U (U = 1 eV on uranium)", "starting_structure": "a calculated one from the Alexandria database"}, "values": {"electron_mass_mₑ": 50, "electron_masses_by_direction_mₑ": {"at 11° from the normal to the ab plane": 38, "along b": "over 50", "at 11° from a": "over 50"}, "electron_density_of_states_mass_mₑ": 16, "effective_density_of_conduction_states_at_300_K_per_cm3": 1.6e+21, "conduction_bottom_at": "zone-boundary point k = (0.5, 0, 0)", "distance_to_the_next_conduction_band_of_its_spin_eV": 0.0, "distance_to_the_conduction_bottom_of_the_other_spin_eV": 0.16, "hole_mass_mₑ": "over 50", "hole_masses_by_direction_mₑ": {"along b": "over 50", "at 13° from c": "over 50", "at 13° from the normal to the bc plane": "over 50"}, "hole_density_of_states_mass_mₑ": 25, "effective_density_of_valence_states_at_300_K_per_cm3": 3.2e+21, "valence_top_at": "zone-boundary point k = (0.5, 0, 0)", "distance_to_the_next_valence_band_of_its_spin_eV": 0.0, "distance_to_the_valence_top_of_the_other_spin_eV": 2.58}, "ground_state": {"method": "r²SCAN+U", "program": "dft", "energy_above_hull_meV_per_atom": 15, "magnetic_order": "ferromagnetic", "kind_of_order_is_decided_in_this_method": false}, "notes_on_the_results": {"notes": ["Electrons, whose edge lies at the zone-boundary point k = (0.5, 0, 0): 38.5 mₑ at 11° from the normal to the ab plane, 52 along b and 67 at 11° from a, with a harmonic mean of 49.7. Their density-of-states mass, that of one band with both spins which would hold as many carriers as all their valleys do, is 16.0 mₑ. At the edge's own wavevector, the next band of its spin lies 0.02 eV higher. Among the states within 0.1 eV of the edge, that vertical distance falls to zero. The other spin's edge lies about 0.16 eV higher.", "Holes, whose edge lies at the zone-boundary point k = (0.5, 0, 0): 270 mₑ along b, 340 at 13° from c and 390 at 13° from the normal to the bc plane, with a harmonic mean of 320. Their density-of-states mass, that of one band with both spins which would hold as many carriers as all their valleys do, is 25.1 mₑ. At the edge's own wavevector, the next band of its spin lies 0.01 eV lower. Among the states within 0.1 eV of the edge, that vertical distance falls to zero. The other spin's edge lies about 2.58 eV lower.", "HSE06 puts the conduction bottom at Γ, so the electrons' masses may differ from these.", "The interpolation failed our checks on a uniform k-mesh of 72 points, so these masses are from one of 200, with any finer points near the band edges.", "The remaining notes are on the crystal's structure and ground state.", "The magnetic order is undecided, since the lowest states are too close to rank with confidence. The spins lie 7.8 Å or more apart and hardly couple, so they would be paramagnetic at all but the lowest temperatures."], "on_the_method": {"known_error": "We have no test on magnets or on bands as narrow as its electrons' and holes', whose masses depend strongly on the functional and the U, and whose real carriers often hop as small polarons."}}, "run_times": {"this_property": ["r²SCAN+U single point with band energies, 12 runs (20 atoms, 72 k-points, spin-polarised): from 42 s (bands at 25 k-points) to 12 min (bands at 320 k-points) on 16 vCPUs, summing to 46 min.", "BoltzTraP2, band interpolation and Boltzmann transport (20 atoms, 20 bands, 226 irreducible k-points): 4 s on 4 vCPUs (AMD EPYC).", "BoltzTraP2, band interpolation and Boltzmann transport (20 atoms, 20 bands, 856 irreducible k-points): 33 s on 32 vCPUs (AMD EPYC).", "Together these used 12 vCPU-hours."]}}